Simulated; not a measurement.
{"formula": "LaIr2", "space_group": "Fd-3m", "property": "surface energy and work function", "of": {"face": "(1 0 0)", "termination": "half a plane of Ir, with La at 0.96 Å beneath it as cut"}, "method": {"name": "r²SCAN on a slab", "program": "dft", "known_error": "In our r²SCAN tests, work functions were 0.2 eV too low on average and up to 0.7 (37 faces of 16 crystals), and five elements' mean surface energies within 21% of measurement; compounds' are untested."}, "notes": ["The surface stress is rough: in our test on one face of a metal, it went from 0.8 to 1.9 N/m with the mesh and the thickness.", "The cut leaves half of one plane on each side, and a face that ends in a whole plane can have very different values.", "The cut breaks 33.7 La–Ir (3.19 Å), 13.5 Ir–Ir (2.72 Å) and 6.7 La–La (3.34 Å) bonds per nm², for the two new faces together.", "The slab is bare and stoichiometric. A learned potential (PET-OMat) chose its cut and starting positions, from which r²SCAN relaxed it. A reconstruction may have been missed, and no other thickness was tried.", "The values leave out spin–orbit coupling."], "caution": "The crystal's structure or ground state is in some doubt; see the notes after the results.", "structure": {"origin_choice": 2, "cell": {"a": 7.702}, "sites": [["La", "8a", 0.125, 0.125, 0.125], ["Ir", "16d", 0.5, 0.5, 0.5]], "relaxed_in": "r²SCAN", "starting_structure": "a measured one from the Crystallography Open Database", "slab": {"atoms": 48, "thickness_A": 15.4, "surface_cell": {"a": 5.45, "b": 10.89, "gamma": 90.0}}}, "values": {"surface_energy_J_per_m2": 1.79, "work_function_eV": 3.47, "tensile_surface_stress_averaged_over_directions_N_per_m": 2.4, "outer_atoms_move_out_from_slab_middle_A": {"Ir": -0.27}}, "ground_state": {"method": "r²SCAN", "program": "dft", "energy_above_hull_meV_per_atom": 0, "magnetic_order": "none"}, "notes_on_the_results": {"notes": ["Another cut of this face gives 1.86 J/m², as the mean of its two sides.", "Another cut of this face gives 1.77 J/m².", "The remaining notes are on the crystal's structure and ground state.", "Spin–orbit coupling takes the ground state's density of states at the Fermi level from 0.31 to 0.56 per eV per atom. So large a change may come from a sharp peak, and is then unreliable."]}, "run_times": {"this_property": ["The learned potential PET-OMat, first guess at the structure, which DFT may not use (6 atoms): 8 s on 4 vCPUs (AMD EPYC).", "The learned potential PET-OMat, screening and relaxations of candidate slabs, 3 runs (at most 112 atoms): from 37 s (1 face) to 2.1 min (7 faces) on 16 vCPUs (AMD EPYC), summing to 3.4 min.", "r²SCAN relaxation in a fixed cell, 7 runs (cell with vacuum): from 26 s (18 atoms, 49 k-points, 5 steps) to 1.7 min (48 atoms, 25 k-points, 6 steps) on 16 vCPUs (AMD EPYC), summing to 8.0 min.", "r²SCAN single point, 10 runs: from 17 s (18 atoms, 100 k-points, cell with vacuum) to 1.8 min (30 atoms, 80 k-points, cell with vacuum) on 16 vCPUs (AMD EPYC), summing to 9.4 min.", "r²SCAN single point, 3 runs (6 atoms): from 37 s (1,700 k-points) to 58 s (1,920 k-points) on 4 vCPUs (AMD EPYC), summing to 2.3 min.", "Together these used 5.7 vCPU-hours.", "These runs were for 7 cuts of its faces together."]}}